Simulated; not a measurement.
{"formula": "Mn2Nb2O7", "space_group": "C2/m", "property": "effective masses", "method": {"name": "r²SCAN+U without spin–orbit coupling or phonons, as the bare bands' conductivity masses, averaged over each edge's carriers at 300 K", "program": "The DFT code and BoltzTraP2 26.3.1"}, "notes": ["A carrier's mass is the harmonic mean over directions.", "The distance to the next band is the least at one k-point, among the states within 0.1 eV of the edge.", "The moments are held in their order, which a real crystal may have lost at 300 K. Another order, even of nearly the same energy, can halve or double a heavy mass.", "Values are capped at 50 mₑ. A heavier mass is only rough, and the interpolation's noise can make it far too light.", "These masses can depend strongly on the U, and with the same U two codes differed by a quarter in one of our tests. Real carriers in such a crystal may hop as small polarons, which are left out.", "The remaining notes are on the crystal's structure and ground state.", "In our tests on oxides of divalent Mn or Ni, the gap in r²SCAN with a U was mostly too narrow, by up to 1.8 eV.", "r²SCAN+U can choose the wrong magnetic order, or give one to a crystal that really has none."], "caution": "Some of these results are doubtful; see the notes after them.", "structure": {"cell": {"a": 6.684, "b": 8.946, "c": 5.345, "beta": 101.48}, "sites": [["Mn", "4g", 0, 0.3112, 0], ["Nb", "4i", 0.2536, 0, 0.3937], ["O", "2c", 0, 0, 0.5], ["O", "4i", 0.4368, 0, 0.7204], ["O", "8j", 0.2272, 0.1722, 0.2035]], "relaxed_in": "r²SCAN+U (U = 1.7 eV on Mn)", "starting_structure": "a calculated one from the Alexandria database"}, "values": {"electron_mass_mₑ": 3.0, "electron_masses_by_direction_mₑ": {"at 17° from the normal to the bc plane": 1.9, "at 17° from c": 2.8, "along b": 8.0}, "electron_density_of_states_mass_mₑ": 3.0, "effective_density_of_conduction_states_at_300_K_per_cm3": 1.3e+20, "distance_to_the_next_conduction_band_of_its_spin_eV": 0.11, "hole_mass_mₑ": 6.2, "hole_masses_by_direction_mₑ": {"along b": 2.9, "at 2° from a": 7.6, "at 2° from the normal to the ab plane": "over 50"}, "hole_density_of_states_mass_mₑ": 10, "effective_density_of_valence_states_at_300_K_per_cm3": 8.5e+20, "distance_to_the_next_valence_band_of_its_spin_eV": 0.07}, "ground_state": {"method": "r²SCAN+U", "program": "dft", "energy_above_hull_meV_per_atom": 46, "magnetic_order": "antiferromagnetic"}, "notes_on_the_results": {"notes": ["Holes: 2.94 mₑ along b, 7.60 at 2° from a and 85 at 2° from the normal to the ab plane, with a harmonic mean of 6.21. Their density-of-states mass, with all bands and valleys, is 10.5 mₑ. At the edge's own wavevector, the next band of its spin lies 0.34 eV lower. Among the states within 0.1 eV of the edge, that vertical distance falls to about 0.07 eV.", "The magnetic cell is twice as large as the crystal's primitive cell. That folds the bands, so the next band can be the same one, brought from another wavevector."], "on_the_method": {"known_error": "We have no test on magnets or on bands as narrow as its holes', whose masses depend strongly on the functional and the U, and whose real carriers often hop as small polarons."}}, "run_times": {"this_property": ["r²SCAN+U single point with band energies, 5 runs (22 atoms, 144 k-points, spin-polarised): from 28 s (bands at 57 k-points) to 91 s (bands at 320 k-points) on 16 vCPUs (AMD EPYC), summing to 4.9 min.", "BoltzTraP2, band interpolation and Boltzmann transport (22 atoms, 14 bands, 451 irreducible k-points): 7 s on 4 vCPUs (AMD EPYC).", "Together these used 78 vCPU-minutes."]}}